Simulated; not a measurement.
{"formula": "Ca2BiF", "space_group": "P2_1/c", "property": "core-level shift in X-ray photoemission", "of": {"line": "Bi 4f", "reference": "bismuth, in space group 166"}, "method": {"name": "r²SCAN without spin–orbit coupling, with a core electron taken out of one atom in a supercell of 32 atoms, and the valence electrons relaxed (ΔSCF). Our own script subtracts the reference crystal's result", "program": "VASP 6.6.1, with our DFT code and pydefect 0.10.1 for a charged supercell's images", "known_error": "Our only tests on halides were five lines of Cl, Br and I, whose shifts lay from 0.3 eV below rough measured ones to 1.7 above them, and in oxides with a gap most shifts were about 1 eV too high."}, "notes": ["The hole leaves the supercell charged. The screening part includes a correction of +0.28 eV for its periodic images, with the electrons' permittivity of 7.2 to 8.1 that our DFT code gives in r²SCAN.", "Counted from the valence band's top, as the known error's measurements of such crystals are too, a shift tells as much of that top as of the atom's charge. Counted from the Fermi level, as most spectra are, the line would lie higher by up to that top's real distance from the conduction band. The top is r²SCAN's, whose error differs between kinds of state, so a small shift between two crystals with unlike tops may be the functional's.", "If the valence band's top is mainly of the p states of Bi, spin–orbit coupling would raise it, and the shift with it, by tenths of an eV.", "A positive shift is a higher binding energy than the reference's. The initial-state part is from the level's depth in the ground state, and the screening part is positive where the hole is screened less well than in the reference. Satellites, vibrations and surfaces are left out.", "The level's depth is from the crystal's own cell, and the screening part from two runs of the supercell with the same settings, with the hole and without. There the hole's atom is a species of its own, and the others may have softer PAW files.", "The reference was calculated at its measured structure.", "The remaining notes are on the crystal's structure and ground state.", "Without spin–orbit coupling, the gap in r²SCAN+rVV10 of a compound of Pb, Bi or Po can be far wider than the real one, as it is in PbTe and Bi₂Te₃.", "With spin–orbit coupling a gap in r²SCAN+rVV10 is usually too narrow, so it needn't be nearer the real one than the gap without."], "caution": "Some of these results are doubtful; see the notes after them.", "values": {"binding_energy_from_the_valence_band_top_eV": 155.8, "binding_energy_shift_eV": -1.2, "initial_state_part_eV": -1.61, "screening_part_eV": 0.41, "counted_from": "the valence band's top", "reference_counted_from": "the Fermi level"}, "structure": {"cell": {"a": 9.001, "b": 6.67, "c": 7.064, "beta": 101.91}, "sites": [["Ca", "4e", 0.0428, 0.2398, 0.3807], ["Ca", "4e", 0.3574, 0.5064, 0.2185], ["Bi", "4e", 0.2821, 0.5113, 0.688], ["F", "4e", 0.0993, 0.0449, 0.6561]], "relaxed_in": "r²SCAN+rVV10", "starting_structure": "a calculated one from the Alexandria database"}, "ground_state": {"method": "r²SCAN+rVV10", "program": "our DFT code", "energy_above_hull_meV_per_atom": 18, "magnetic_order": "none"}, "notes_on_the_results": {"notes": ["In the supercell of the reference, bismuth, the hole raises the Fermi level by 0.3 eV, so these energies may all be too low by up to that much."]}, "run_times": {"this_property": ["Our DFT code, r²SCAN DFPT permittivity and Born charges with their ground state (16 atoms, 48 k-points, 384-point k-mesh for the density and further k-points of its own for the field's response): 6.7 min on 16 vCPUs (Intel Xeon).", "pydefect, image-charge correction: 2 s on 4 vCPUs (AMD EPYC).", "Its runs, timed or not, include those on its reference."]}}